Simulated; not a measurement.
{"formula": "Y2AgAuSe4", "space_group": "P-6m2", "property": "band gap under pressure", "method": {"name": "r²SCAN+rVV10, from cells of slightly less and more volume with the shape and atoms relaxed, at 0 K", "program": "dft", "known_error": "In our tests of r²SCAN on nine mostly stiff crystals without moments, the gap's dE/d ln V was on average 1.0 eV from the measured one and its dE/dP 7 meV per GPa, though a soft crystal's error per GPa can be many times that."}, "notes": ["The slopes leave out spin–orbit coupling, which can change them.", "The remaining notes are on the crystal's structure and ground state.", "r²SCAN+rVV10 puts Cu's and Ag's filled d levels too high, so such a compound's gap is typically 0.6 to 1.1 eV too narrow, and can close.", "With spin–orbit coupling a gap in r²SCAN+rVV10 is usually too narrow, so it needn't be nearer the real one than the gap without."], "caution": "Some of these results are doubtful; see the notes after them.", "values": {"gap_slope_with_pressure_meV_per_GPa": -96.5, "gap_slope_with_log_volume_eV": 4.17, "least_direct_gap_slope_with_log_volume_eV": 4.17, "hydrostatic_bulk_modulus_GPa": 43.3}, "structure": {"cell": {"a": 4.192, "c": 15.698}, "sites": [["Ag", "1a", 0, 0, 0], ["Y", "2h", "1/3", "2/3", 0.2522], ["Au", "1f", "2/3", "1/3", 0.5], ["Se", "2g", 0, 0, 0.1561], ["Se", "2i", "2/3", "1/3", 0.3474]], "relaxed_in": "r²SCAN+rVV10", "starting_structure": "a calculated one from the Open Quantum Materials Database"}, "ground_state": {"method": "r²SCAN+rVV10", "program": "dft", "energy_above_hull_meV_per_atom": 136, "band_gap_eV": 1.73, "band_gap_with_spin_orbit_eV": 1.54, "magnetic_order": "none"}, "notes_on_the_results": {"notes": ["With 2% less and more volume (steps of 0.02 in ln V), and the shape and atoms relaxed, the pressure changes by +0.89 and −0.84 GPa, which is a bulk modulus of 43.3 GPa. Each 1% of volume changes a by 0.50% and c by −0.01%.", "The r²SCAN+rVV10 gap changes by −86 meV when squeezed and by +81 meV when stretched, so dE/d ln V is 4.17 eV and dE/dP is −96.5 meV per GPa.", "The gap stays direct, so the least direct gap has nearly the same slope.", "A small strain leads to a lower energy, so the structure may be unstable, and these results are for it with its symmetry kept."]}, "run_times": {"this_property": ["r²SCAN+rVV10 relaxation in a fixed cell, 5 runs (8 atoms, 243 k-points): from 6 s (1 step) to 13 s (4 steps) on 16 vCPUs, summing to 45 s.", "r²SCAN+rVV10 single point with band energies, 3 runs (8 atoms, bands at 26 k-points): from 10 s (54 k-points) to 16 s (72 k-points) on 4 vCPUs, summing to 40 s.", "Together these used 15 vCPU-minutes."]}}